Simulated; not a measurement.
{"material": "amorphous SiO₂/largely crystalline HfO₂ with an oxide layer of 50% Ta and 50% Zr, at 10.9×10¹⁴ cations/cm²", "family": "thinner and thicker dipole layers between amorphous silica and largely crystalline hafnia", "design": {"dopant": "Ta", "codopant": "Zr", "share": 50, "cations": 12}, "added_cations_1e14_per_cm2": {"Ta": 5.44, "Zr": 5.44}, "method": "Learned potentials made this structure. NEP89 quenched the two films, and PET-MAD relaxed them, and then, with every mass set to 25 u, melted the middle of the stack at 5000 K, held it at 3200 K for 4.5 ps, cooled it to 1400 K in 9 ps and then to 100 K, and relaxed it. r²SCAN at 500 eV (PAW, Γ point, dipole correction) then relaxed it for up to 12 steps, towards 0.12 eV/Å. Atoms tagged 0 stayed where the potentials put them, and those tagged 2 moved as one body. The undoped stacks' and crystalline oxides' values were calculated beforehand in the DFT code, with the same PAW files. A threshold shift is the vacuum step of a blank, which is the same stack with a layer of HfO₂, less this stack's. The blank's layer has as many cations as this one. What HSE06 adds to the blank is taken from a blank with eight. No cell was tested for whether bonds still join the silica to the hafnia.", "check_against_measurements": "At this dose the method failed its check. With La, Al and Y, mean shifts from the blank were 0.37 V off, where predicting no shift gives 0.29, though the three came out in the measured order. From the stack with no layer, which wasn't the check's zero, they were 0.20 V off. The measured values were interpolated or scaled from other doses, and the other elements and quantities are unchecked at this one. Measured with Ta alone, in other stacks: about +0.1 V from a cap of unknown dose (Sato et al., VLSI Symposium 2008). No measured shift was compared for Zr.", "limits": "There is no silicon channel, gate metal or fixed charge, and the layer was put at the interface by hand. The potentials have no explicit long-range electrostatics. PET-MAD's energies favour large dipoles more than r²SCAN's do, so it probably exaggerates differences between layers. The slab's free faces can set its gap. The melt's height is fixed by an assumed volume for each oxide, which the added thickness mostly repeats.", "note": "This is one small glass. Its step scatters from glass to glass by 0.6 to 1.2 V, depending on the layer, so only the mean of many is a prediction. A state's shares are as the DFT code divides it among the atoms, and another division would give other shares.", "zero_of_the_shifts": "The blank only adds HfO₂ to HfO₂, which should shift nothing, yet its vacuum step lies 0.41 ± 0.05 V from that of the stack with no layer, for an unknown cause. So the zero of these shifts is unsure by about that much, and those from the blank were mostly more negative than the measured ones. This layer's mean shift is negative from the blank and positive from the stack with no layer, so the calculation doesn't show which way it moves a threshold.", "threshold_shift_of_all_cells_V": {"mean": -0.177, "standard_error": 0.065, "cells": 128, "mean_from_the_stack_with_no_layer": 0.232}, "r2SCAN": {"vacuum_step_hafnia_less_silica_eV": -1.476, "slab_gap_eV": 4.176, "highest_filled_state_shares": {"O": 0.95, "Si": 0.0, "Hf": 0.02, "Zr": 0.01, "Ta": 0.02}, "lowest_empty_state_shares": {"O": 0.34, "Si": 0.0, "Hf": 0.13, "Zr": 0.02, "Ta": 0.5}, "threshold_shift_V": 0.119, "largest_force_left_eV_per_angstrom": 0.092, "dopants": {"Ta": {"effective_coordination_number": 5.37, "oxygen_bond_angstrom": 1.968, "share_of_its_oxygens_on_Si": 0.13, "share_of_its_oxygens_on_Hf": 0.55}, "Zr": {"effective_coordination_number": 4.64, "oxygen_bond_angstrom": 2.03, "share_of_its_oxygens_on_Si": 0.44, "share_of_its_oxygens_on_Hf": 0.16}}, "Si_O_Si_bridges": 41, "oxygens_on_one_Si": 14, "O_O_bonds": 0}, "structure_from_the_learned_potentials": {"cell_angstrom": [10.5, 10.5, 31.0], "elements": "O Si O Si O O O Si Si Si Si O O O O O O O Si O O O O O O O O Si Si O O O Si Si Si Si O O O O O Si O Si Si O O Si O O O Si Si Si O O Si O O O O O O O O O O Si Si O O Si O O O O Hf O Hf O Hf O O O O O O O Hf O O O O Hf O Hf Hf Hf Hf Hf O O O O O O O O Hf Hf O O O O O O O O Hf Hf O O Hf O Hf O O Hf O Hf O Hf O O Hf O Hf O Hf Hf O Hf O O O O O O Zr O O O O O O O Ta O Ta O O O Zr O O Zr Ta Zr Zr O O Ta O Ta O O O O Ta O O O Zr", "tags": "111000110111011110001100110111010010110011110001111000000001000001000001122112111111121221121221221122221211112111222112122222222112112122121122111111111111111111111111111111111111111", "positions_angstrom": [[6.26, 3.744, 12.469], [2.354, 0.964, 11.825], [7.056, 2.714, 10.088], [8.991, 2.382, 6.43], [5.299, 9.043, 7.33], [9.316, 6.219, 5.344], [9.066, 7.032, 11.874], [7.166, 2.641, 11.726], [4.609, 7.704, 7.912], [0.622, 5.164, 10.404], [6.118, 4.032, 14.059], [8.704, 10.414, 12.982], [9.418, 9.768, 7.692], [6.634, 1.134, 12.075], [6.935, 5.644, 9.752], [1.138, 1.627, 12.656], [4.275, 5.118, 9.734], [3.86, 3.095, 8.218], [1.38, 1.75, 6.789], [6.755, 5.609, 5.337], [0.447, 4.355, 11.779], [4.87, 7.584, 9.49], [10.026, 8.776, 5.343], [5.055, 3.831, 6.078], [3.097, 1.968, 10.714], [8.429, 0.583, 10.265], [8.08, 2.36, 7.784], [5.428, 6.185, 10.165], [10.465, 7.743, 11.382], [0.548, 8.499, 12.704], [10.437, 7.407, 7.542], [4.66, 3.571, 14.562], [5.292, 5.45, 6.01], [2.692, 6.386, 6.361], [2.673, 0.927, 9.491], [8.342, 5.941, 8.97], [7.204, 3.116, 14.924], [9.676, 5.316, 9.658], [0.071, 2.704, 6.703], [8.96, 0.892, 5.726], [1.768, 4.35, 9.616], [8.424, 9.702, 14.428], [1.061, 6.654, 10.86], [7.722, 10.494, 11.654], [9.948, 10.167, 6.194], [8.339, 5.241, 7.529], [8.464, 3.611, 5.511], [7.592, 1.492, 9.128], [7.072, 9.032, 11.51], [5.604, 7.762, 16.977], [3.359, 0.308, 12.892], [4.161, 2.634, 6.696], [5.199, 0.071, 7.844], [8.218, 5.172, 5.91], [0.951, 0.298, 6.191], [2.693, 2.35, 6.024], [10.4, 7.28, 5.911], [2.547, 5.174, 7.454], [3.906, 0.121, 8.823], [10.206, 8.646, 10.031], [8.208, 7.57, 8.811], [5.4, 6.366, 7.377], [3.919, 6.022, 5.327], [6.625, 0.3, 8.552], [1.715, 1.569, 8.353], [1.887, 10.462, 10.582], [4.995, 1.237, 6.718], [9.597, 8.398, 8.542], [3.162, 4.442, 8.782], [3.12, 7.67, 7.255], [1.366, 6.71, 5.51], [0.567, 8.394, 14.343], [2.95, 2.802, 21.637], [1.872, 9.72, 25.669], [1.873, 6.223, 25.673], [5.36, 1.024, 20.102], [4.112, 4.499, 21.517], [1.87, 2.72, 25.669], [3.865, 8.079, 18.252], [2.876, 6.225, 21.784], [9.228, 0.937, 21.559], [6.664, 9.916, 18.094], [2.549, 0.879, 20.104], [4.832, 6.408, 19.132], [7.468, 7.962, 20.183], [4.277, 4.473, 23.659], [0.129, 0.86, 20.103], [9.527, 4.478, 23.658], [3.023, 7.971, 25.244], [1.332, 9.773, 18.379], [8.123, 9.728, 21.798], [9.53, 7.97, 23.66], [2.64, 4.608, 19.791], [3.019, 0.971, 25.242], [6.798, 0.973, 23.856], [4.072, 7.992, 21.534], [0.437, 9.721, 24.139], [5.688, 6.222, 24.144], [1.381, 6.269, 20.441], [9.08, 7.939, 21.562], [9.524, 0.977, 23.657], [1.552, 4.473, 23.855], [9.563, 9.725, 25.607], [9.561, 2.725, 25.609], [4.291, 2.88, 18.036], [9.565, 6.222, 25.615], [2.698, 4.156, 16.661], [8.011, 4.242, 19.748], [6.688, 2.576, 20.184], [9.24, 4.381, 21.573], [6.802, 4.474, 23.853], [8.89, 3.755, 16.921], [0.007, 4.657, 19.891], [1.14, 2.507, 18.242], [4.273, 0.972, 23.659], [7.124, 6.222, 25.672], [4.314, 9.723, 25.617], [8.098, 2.71, 21.768], [4.024, 0.964, 21.557], [8.269, 0.973, 25.241], [2.796, 9.631, 21.73], [4.314, 6.22, 25.612], [8.273, 7.972, 25.243], [1.557, 7.972, 23.853], [3.02, 4.47, 25.243], [7.121, 2.724, 25.67], [6.804, 7.971, 23.855], [5.684, 2.724, 24.143], [7.123, 9.721, 25.67], [6.646, 9.834, 20.227], [5.398, 4.256, 19.888], [5.685, 9.721, 24.144], [0.191, 2.78, 21.886], [7.924, 0.951, 19.996], [0.434, 2.723, 24.14], [8.132, 6.071, 21.59], [8.271, 4.473, 25.242], [1.548, 0.972, 23.852], [1.461, 2.62, 20.215], [0.436, 6.223, 24.143], [5.448, 2.769, 21.989], [6.769, 6.064, 19.949], [4.279, 7.978, 23.662], [4.311, 2.722, 25.611], [2.404, 1.24, 15.806], [9.885, 9.317, 15.0], [5.4, 9.724, 22.047], [4.892, 8.792, 19.85], [4.868, 6.57, 15.403], [0.375, 5.696, 17.37], [7.562, 0.12, 15.517], [4.866, 8.633, 14.766], [5.444, 6.265, 21.841], [3.065, 6.083, 14.744], [1.897, 9.048, 14.96], [0.16, 6.133, 22.03], [1.337, 9.737, 20.336], [0.471, 6.884, 14.888], [4.034, 4.794, 18.146], [5.288, 5.067, 16.791], [0.693, 4.11, 14.753], [0.161, 9.735, 21.984], [0.967, 0.899, 17.226], [2.526, 7.937, 19.9], [7.538, 8.355, 14.262], [7.219, 7.347, 12.53], [9.369, 4.969, 18.21], [10.467, 3.118, 13.097], [3.493, 10.134, 14.72], [0.072, 7.967, 20.183], [4.021, 9.718, 17.11], [5.887, 9.644, 16.48], [3.026, 6.5, 17.318], [7.956, 2.127, 16.396], [8.09, 6.268, 18.284], [8.661, 2.828, 12.346], [6.968, 2.221, 17.886], [9.672, 1.291, 16.478], [1.54, 5.481, 15.721], [5.588, 6.53, 11.725], [6.321, 5.677, 14.218], [5.076, 0.823, 15.609], [3.969, 2.533, 16.121]]}, "structure_after_r2SCAN": {"cell_angstrom": [10.5, 10.5, 31.0], "elements": "O Si O Si O O O Si Si Si Si O O O O O O O Si O O O O O O O O Si Si O O O Si Si Si Si O O O O O Si O Si Si O O Si O O O Si Si Si O O Si O O O O O O O O O O Si Si O O Si O O O O Hf O Hf O Hf O O O O O O O Hf O O O O Hf O Hf Hf Hf Hf Hf O O O O O O O O Hf Hf O O O O O O O O Hf Hf O O Hf O Hf O O Hf O Hf O Hf O O Hf O Hf O Hf Hf O Hf O O O O O O Zr O O O O O O O Ta O Ta O O O Zr O O Zr Ta Zr Zr O O Ta O Ta O O O O Ta O O O Zr", "tags": "111000110111011110001100110111010010110011110001111000000001000001000001122112111111121221121221221122221211112111222112122222222112112122121122111111111111111111111111111111111111111", "positions_angstrom": [[6.373, 3.83, 12.301], [2.3, 0.876, 11.743], [7.068, 2.703, 10.026], [8.991, 2.382, 6.43], [5.299, 9.043, 7.33], [9.316, 6.219, 5.344], [8.974, 7.178, 11.994], [7.234, 2.646, 11.644], [4.609, 7.704, 7.912], [0.607, 5.144, 10.436], [6.3, 4.124, 13.885], [8.785, 10.329, 12.829], [9.418, 9.768, 7.692], [6.681, 1.161, 12.05], [6.932, 5.647, 9.746], [1.134, 1.498, 12.656], [4.282, 5.114, 9.729], [3.86, 3.095, 8.218], [1.38, 1.75, 6.789], [6.755, 5.609, 5.337], [0.462, 4.261, 11.766], [4.868, 7.583, 9.488], [10.026, 8.776, 5.343], [5.055, 3.831, 6.078], [3.042, 1.937, 10.697], [8.446, 0.562, 10.208], [8.08, 2.36, 7.784], [5.432, 6.182, 10.148], [10.412, 7.76, 11.423], [0.596, 8.524, 12.698], [10.437, 7.407, 7.542], [4.84, 3.737, 14.428], [5.292, 5.45, 6.01], [2.692, 6.386, 6.361], [2.661, 0.909, 9.462], [8.342, 5.941, 8.97], [7.393, 3.186, 14.678], [9.653, 5.324, 9.702], [0.071, 2.704, 6.703], [8.96, 0.892, 5.726], [1.768, 4.388, 9.617], [8.499, 9.796, 14.324], [0.982, 6.626, 10.96], [7.714, 10.494, 11.577], [9.948, 10.167, 6.194], [8.339, 5.241, 7.529], [8.464, 3.611, 5.511], [7.603, 1.479, 9.091], [6.956, 9.083, 11.505], [5.625, 7.694, 16.639], [3.377, 0.133, 12.654], [4.161, 2.634, 6.696], [5.199, 0.071, 7.844], [8.218, 5.172, 5.91], [0.951, 0.298, 6.191], [2.693, 2.35, 6.024], [10.4, 7.28, 5.911], [2.547, 5.174, 7.454], [3.906, 0.121, 8.823], [10.186, 8.623, 10.043], [8.208, 7.57, 8.811], [5.4, 6.366, 7.377], [3.919, 6.022, 5.327], [6.625, 0.3, 8.552], [1.715, 1.569, 8.353], [1.817, 10.425, 10.48], [4.995, 1.237, 6.718], [9.597, 8.398, 8.542], [3.162, 4.442, 8.782], [3.12, 7.67, 7.255], [1.366, 6.71, 5.51], [0.597, 8.379, 14.325], [3.112, 2.62, 21.198], [2.039, 9.542, 25.222], [2.041, 6.044, 25.227], [5.524, 0.915, 19.664], [4.24, 4.324, 21.112], [2.038, 2.541, 25.223], [3.866, 8.125, 17.852], [3.016, 6.037, 21.345], [9.413, 0.777, 21.096], [6.829, 9.798, 17.625], [2.701, 0.68, 19.756], [4.832, 6.382, 18.936], [7.503, 7.828, 19.822], [4.445, 4.294, 23.213], [0.282, 0.621, 19.602], [9.694, 4.299, 23.212], [3.19, 7.792, 24.798], [1.747, 9.525, 17.966], [8.293, 9.588, 21.341], [9.698, 7.792, 23.214], [2.773, 4.41, 19.381], [3.187, 0.792, 24.795], [6.965, 0.794, 23.41], [4.266, 7.76, 21.037], [0.604, 9.542, 23.693], [5.855, 6.043, 23.697], [1.509, 6.074, 19.986], [9.208, 7.791, 21.133], [9.691, 0.798, 23.21], [1.72, 4.294, 23.408], [9.731, 9.546, 25.161], [9.729, 2.546, 25.163], [4.528, 2.75, 17.662], [9.732, 6.044, 25.169], [2.922, 4.065, 16.368], [8.156, 4.152, 19.326], [6.855, 2.447, 19.762], [9.386, 4.214, 21.161], [6.969, 4.295, 23.407], [9.17, 3.811, 16.555], [0.161, 4.39, 19.513], [1.471, 2.17, 17.805], [4.441, 0.793, 23.213], [7.292, 6.043, 25.226], [4.482, 9.544, 25.171], [8.258, 2.552, 21.33], [4.201, 0.763, 21.128], [8.436, 0.794, 24.795], [2.967, 9.408, 21.336], [4.482, 6.041, 25.166], [8.441, 7.793, 24.797], [1.724, 7.793, 23.407], [3.187, 4.291, 24.797], [7.288, 2.546, 25.224], [6.972, 7.792, 23.409], [5.851, 2.545, 23.697], [7.29, 9.542, 25.224], [6.788, 9.72, 19.767], [5.542, 4.15, 19.483], [5.852, 9.542, 23.698], [0.343, 2.557, 21.449], [8.081, 0.813, 19.559], [0.602, 2.544, 23.694], [8.281, 5.919, 21.149], [8.439, 4.294, 24.796], [1.716, 0.793, 23.406], [1.628, 2.43, 19.774], [0.604, 6.044, 23.697], [5.609, 2.614, 21.557], [6.876, 5.942, 19.544], [4.446, 7.799, 23.216], [4.478, 2.543, 25.165], [2.586, 1.184, 15.409], [9.849, 9.226, 14.956], [5.577, 9.545, 21.59], [4.931, 8.826, 19.37], [4.83, 6.417, 15.19], [0.672, 5.712, 17.342], [7.727, 0.34, 15.309], [4.827, 8.346, 14.324], [5.614, 6.085, 21.466], [3.039, 5.991, 14.381], [1.83, 9.162, 15.011], [0.314, 5.946, 21.583], [1.539, 9.535, 19.951], [0.533, 6.872, 14.856], [4.216, 4.684, 17.836], [5.564, 5.064, 16.644], [0.762, 4.086, 14.655], [0.329, 9.56, 21.555], [1.173, 0.62, 16.735], [2.632, 7.752, 19.538], [7.35, 8.62, 14.41], [7.074, 7.435, 12.591], [9.515, 4.963, 17.913], [10.499, 3.019, 13.09], [3.589, 9.945, 14.446], [0.17, 7.789, 19.742], [4.172, 9.67, 16.618], [6.085, 9.509, 16.008], [3.251, 6.417, 16.889], [8.209, 2.175, 16.08], [8.224, 6.246, 17.934], [8.732, 2.756, 12.245], [7.215, 2.217, 17.564], [9.953, 1.372, 15.966], [1.676, 5.442, 15.55], [5.561, 6.544, 11.712], [6.522, 5.75, 14.085], [5.223, 0.664, 15.103], [4.155, 2.396, 15.793]]}, "run_times": ["melt and quench of 2 cells with the learned potential PET-MAD, 64 runs (183 atoms): 2,191 to 5,471 s each on 4 vCPUs (AMD EPYC, Intel Xeon).", "r²SCAN relaxation, 128 runs (183 atoms): 156 to 1,100 s each on 16 vCPUs (AMD EPYC, Intel Xeon).", "HSE06 single point, 4 runs (183 atoms): 549 to 808 s each on 16 vCPUs (AMD EPYC)."]}